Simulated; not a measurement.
{"step": "Rh(EtCp)(cod)* → Rh(cyclo[CCH2CH2CHCHCH2CH2CH])(EtCp)* + H*", "covered_by": "(EtCp)*, 2 in the cell, or 1.1 a nm²", "abbreviations": {"EtCp": "ethylcyclopentadienyl, C7H9", "cod": "1,5-cyclooctadiene, C8H12"}, "face": "Rh(211)", "about": "Part of a network of reactions for the thermal atomic layer deposition of Rh on itself. The slab was cut from the crystal at rev-vdW-DF2's lattice (a = 3.811 Å), and is 8.4 Å thick, with its lowest 50% of atoms held. It has (111) terraces three atoms wide, between (100) steps. In rev-vdW-DF2's tests of this slab with Cl, CO and an adatom, a finer k-mesh than the energies' moved an energy of adsorption by up to 0.02 eV (1.3%), a wider cell (where the site was the same) by 0.006 eV (0.4%), and more held layers by 0.03 eV (1.7%), where the percentages are of those energies' mean size. The clean slab has no moment in rev-vdW-DF2, but r²SCAN+rVV10 has a magnetic state that is 2 meV an atom lower, which isn't used.", "method": "Plane-wave PAW DFT in our DFT code. rev-vdW-DF2 made the structures and vibrations, from starts that learned potentials proposed, and r²SCAN+rVV10, optB88-vdW and RPBE are single points on those structures. optB88-vdW is close kin to rev-vdW-DF2, so their agreement shows little. RPBE has no dispersion, so it binds large fragments too weakly, to the slab and to each other. A star marks what is adsorbed. Energies are electronic, with no zero-point energy unless they say so. PET-MAD ran with D3 dispersion. The slab is Rh120, with its lowest 60 atoms held, in a cell of 1.78 nm² by 27.5 Å, with a dipole correction. Its k-mesh is 2×2 shifted for structures and 2×2 shifted for energies, which are extrapolated from a Gaussian smearing of 0.2 eV. Each energy had a search for lower electronic states. rev-vdW-DF2's also tested for a magnet, and the other methods have spin only where it found one. In a bond or a structure the slab's atoms are marked (s) and the layer's (l), and z is from the slab's highest atom under the layer alone. Atoms count as bonded within 1.22 times the sum of their covalent radii plus 0.1 Å, and hollows of different stacking aren't told apart. Wavenumbers are with the slab held still, so by the reduced mass the stretch of a bond to one of its atoms is too low, by up to about half where that atom is much the lighter. The layer is held still too, so the stretch of a heavy atom's bond to one of its light atoms can be several times too low. The layer's copies are spectators, and whatever the equation names is added to them. Every structure has that same count, which stay whole on the slab but are arranged anew, and its energy is taken against the layer alone, as its own search arranged it, which needn't be the lowest way. What is added can squeeze the spectators into the rest of a small cell, which can cost more than on a wide face at this coverage. Only a metal atom that is added, bare or in a complex, may bond to spectators, and not if one of its ligands is their like. Any other bond to one counts as another species, and so as another step. Whether such a layer would form, or last at a process's temperature, isn't tested here. Each reactant and product is at its lowest found, in a cell of its own with the whole layer. But Rh(EtCp)(cod)* was sought by landing the free molecule, so a lower form may lie behind a barrier. A path may pass through such a form, and the values still count from the given one.", "the_layer_alone_in_rev-vdW-DF2": {"copies_by_their_bonds": {"C to 1 Rh (×5)": 2}}, "search": "The learned potential PET-MAD began 18 scans and 40 guesses with the bonds half made, tried tops in 64 further arrangements of the spectators, and refined the lowest. DFT tried 2 of its lowest paths, and a lower one may exist. Moves between sites, of the spectators too, are taken to be faster than the step.", "known_errors": ["Against 15 barriers of small molecules on Ru, Rh, Ir and NiAl, derived from measurements (three are those of functionals that match molecular beams, one of them RPBE), the mean absolute error was 0.41 eV (46% of the mean size) in rev-vdW-DF2, 0.50 (55%) in r²SCAN+rVV10, 0.35 (39%) in optB88-vdW and 0.16 (18%) in RPBE. On average rev-vdW-DF2 put the 7 from the gas 0.56 eV (77%) too low, the 5 splittings on the surface 0.29 eV (31%) too low and the 3 recombinations 0.28 eV (22%) too high. In rev-vdW-DF2, 29 differences between them of over 0.2 eV (0.87 on average) were 58% off, and 86% had the right sign. So rev-vdW-DF2 missed our pass mark (0.2 eV and 25%, with differences under 50% off and 85% right in sign). RPBE met it. Trends between faces are barely tested. No measured case had a halogen, a precursor or a large ligand, or was on Mo or a silicide.", "In all 26 whole reactions that were checked against tabulated enthalpies (of metal halides, carbonyls and RuO₄), all four methods put the way from the gaseous precursor to the film too far uphill, by a mean 1.6 to 1.9 eV a molecule (47% to 57% of the mean size). Their spread doesn't show this error, and how it's shared among the steps is unknown.", "That check is of clean faces. Among spectators only two values were checked, water's binding among O on Ru and CO's barrier to burning among O on Rh (with 0.44 of a layer, against the measured 0.5), and the mean absolute error was 0.18 eV (20% of the mean size) in rev-vdW-DF2, 0.33 (37%) in r²SCAN+rVV10, 0.18 (21%) in optB88-vdW and 0.27 (30%) in RPBE. These are too few for a pass.", "A lower arrangement may exist. A fragment that is no step's reactant has seldom had such a start.", "Of 161 random states and tops on covered faces, a search twice as long from another seed found one lower by over 0.1 eV for 29 (18%), by 1.12 eV at most, and only a higher one for 25. It found one for 1 of the 2 that had none.", "In 14 random cases with no spin in the narrower cells, VASP's r²SCAN+rVV10 gave the saddles' heights over their two ends within 0.008 eV of this program's on average (1.0% of their mean size), and 0.04 eV at worst."], "outcome": "The top is a saddle that was converged on DFT's forces, with a negative curvature along its mode. DFT relaxations from its two sides gave the structures before and after it. Those could stop at 0.05 eV/Å, so either may be a shelf and no true minimum. It's the highest point of a path of several stages, not all of which DFT followed.", "top_above_the_reactants_eV": {"covered": {"rev-vdW-DF2": 0.37, "r²SCAN+rVV10": 0.19, "optB88-vdW": 0.62, "RPBE": 1.57, "range": "1.38 eV, 201% of their mean size (0.43 eV without RPBE)"}, "clean": {"rev-vdW-DF2": 0.47, "r²SCAN+rVV10": 0.46, "optB88-vdW": 0.55, "RPBE": 0.61}}, "top_above_the_free_molecule_eV": {"covered": {"rev-vdW-DF2": -2.27, "r²SCAN+rVV10": -2.92, "optB88-vdW": -2.19, "RPBE": 2.05, "range": "4.97 eV, 211% of their mean size (0.73 eV without RPBE)", "signs": "differ, but only by RPBE's"}, "clean": {"rev-vdW-DF2": -2.77, "r²SCAN+rVV10": -3.43, "optB88-vdW": -2.61, "RPBE": 0.92}}, "rise_of_the_top_from_the_clean_face_eV": {"rev-vdW-DF2": 0.5, "r²SCAN+rVV10": 0.51, "optB88-vdW": 0.42, "RPBE": 1.14, "range": "0.72 eV, 112% of their mean size (0.09 eV without RPBE)", "signs": "agree"}, "entrance": "PET-MAD pressed the molecule through the layer onto the slab and lifted it off in several ways, and DFT relaxed only the highest point of the lowest one or two, with the height of its centre held and springs that keep its bonds from stretching far, which can raise it. A point whose layer then moved by over 0.8 Å is passed over, so the easiest way in may be lower. It lay 5.3 Å from the slab, and at -0.18 eV against the free molecule in rev-vdW-DF2. So no clear barrier over the gas was seen, but the potential may hide one further in. The layer moved by up to 0.4 Å in that relaxation, so a point further in may lie higher.", "rates": {"about": "By transition-state theory, at kT/h over the highest in free energy of the top and the two sides, with no tunnelling, diffusion or count of equivalent paths. Where two fragments meet, a constant is per site, and is to be multiplied by both coverages. The adsorbate's atoms vibrate harmonically on a rigid slab, with imaginary modes and those under 50 cm⁻¹ raised to that, which understates the entropy of what is loosely bound. They leave out the layer's own vibrations and the entropy of its arrangements. The products apart have no energy here, so no rise to them is counted.", "°C": [200, 300, 400], "forward": {"rev-vdW-DF2_zero_point_change_to_the_top_eV": -0.19, "rev-vdW-DF2_prefactor_over_the_top_at_300_°C_per_s": "7.0e+11", "log10_rate_constant_per_s": {"rev-vdW-DF2": [9.9, 10.3, 10.6], "r²SCAN+rVV10": [11.8, 11.8, 11.9], "optB88-vdW": [7.3, 8.1, 8.7], "RPBE": [-2.9, -0.3, 1.6], "range": [14.7, 12.1, 10.3], "range_without_RPBE": [4.5, 3.7, 3.2]}}, "from_the_gas": {"about": "Of an ideal gas that is trapped at every collision, and then either leaves or takes this step, on 15 sites a nm². It assumes a free way to where the path begins, which may be a ready hole in the layer, so the real chance may be orders of magnitude lower.", "collisions_per_site_and_s_at_10_Pa": [4600.0, 4200.0, 3900.0], "log10_chance_per_collision_if_the_way_in_is_free": {"rev-vdW-DF2": [0.0, 0.0, 0.0], "r²SCAN+rVV10": [0.0, 0.0, 0.0], "optB88-vdW": [0.0, 0.0, 0.0], "RPBE": [-26.4, -22.9, -20.4], "range": [26.4, 22.9, 20.4], "range_without_RPBE": [0.0, 0.0, 0.0]}}}, "in_rev-vdW-DF2": {"apart": {"Rh(EtCp)(cod)*": "Rh to 3 Rh; C to 1 Rh (×4)"}, "along_the_path": {"before": {"eV_against_the_top_on_the_structures_mesh": -0.17, "parting_C20–H21_Å": 1.18, "bonded": "Rh to 5 Rh; C to 1 Rh (×4); C to 2 Rh (×2); H to 1 Rh"}, "top": {"eV_against_the_top_on_the_structures_mesh": 0.0, "parting_C20–H21_Å": 1.55, "bonded": "Rh to 5 Rh; C to 1 Rh (×5); C to 2 Rh; H to 1 Rh"}, "after": {"eV_against_the_top_on_the_structures_mesh": -0.63, "parting_C20–H21_Å": 2.73, "bonded": "Rh to 5 Rh; C to 1 Rh (×5); C to 2 Rh; H to 2 Rh"}}, "at_the_top": {"bonds_to_the_slab_Å": {"Rh1–Rh(s)": [2.61, 2.65, 2.66, 2.69, 2.69], "C9–Rh(s)": [2.19], "C10–Rh(s)": [2.25], "C12–Rh(s)": [2.04], "C14–Rh(s)": [2.22], "C20–Rh(s)": [2.09, 2.14], "H21–Rh(s)": [1.63], "C28–Rh(s)": [2.18]}, "own_bonds_Å": {"C2–C6": 1.54, "C6–C9": 1.5, "C9–C10": 1.45, "C10–C12": 1.47, "C12–C14": 1.49, "Rh1–C16": 2.12, "C9–C16": 1.5, "C14–C16": 1.49, "Rh1–C18": 2.23, "C18–C20": 1.47, "C20–C22": 1.52, "C22–C25": 1.54, "C25–C28": 1.52, "Rh1–C30": 2.22, "C28–C30": 1.49, "C30–C32": 1.53, "C18–C35": 1.52, "C32–C35": 1.55}, "bader_charge_e": -0.46, "bader_charges_e": {"Rh1": 0.24, "C2": 0.02, "C6": 0.04, "C9": -0.05, "C10": -0.14, "C12": -0.1, "C14": -0.09, "C16": -0.09, "C18": -0.09, "C20": -0.2, "C22": 0.04, "C25": 0.05, "C28": -0.09, "C30": -0.1, "C32": 0.04, "C35": 0.04}, "work_function_eV": {"the_layer_alone": 4.28, "with_it": 3.79}, "wavenumbers_cm-1": "763i 61 84 93 100 110 122 145 158 162 176 193 201 217 224 229 259 279 317 326 339 347 358 371 400 464 494 555 557 568 580 586 617 632 703 734 750 751 766 776 799 805 818 835 838 862 874 879 901 914 934 938 946 952 963 999 1004 1011 1023 1032 1058 1105 1125 1131 1152 1158 1170 1180 1190 1201 1227 1234 1244 1247 1271 1277 1286 1291 1302 1313 1330 1334 1355 1399 1411 1424 1434 1438 1446 1454 1826 2841 2865 2869 2874 2877 2904 2920 2922 2927 2932 2952 2957 2965 2967 2981 2990 2993 3001 3031 3035", "to_the_nearest_spectators_Å": ["H23–H(l) 2.06", "H26–C(l) 2.48"], "structure_Å": "Rh1 0.00 0.00 0.84; C2 -0.05 3.96 3.56; H3 -0.82 4.67 3.90; H4 0.92 4.32 3.94; H5 -0.26 2.99 4.04; C6 -0.04 3.84 2.03; H7 0.06 4.85 1.57; H8 -1.00 3.44 1.66; C9 1.07 2.95 1.54; C10 2.45 3.39 1.57; H11 2.73 4.39 1.95; C12 3.34 2.23 1.74; H13 4.17 2.26 2.46; C14 2.46 1.03 1.68; H15 2.81 0.14 2.20; C16 1.06 1.50 1.90; H17 0.69 1.35 2.92; C18 0.36 -2.00 1.76; H19 1.22 -2.26 1.13; C20 -0.79 -2.89 1.55; H21 -0.04 -4.20 1.19; C22 -1.66 -3.25 2.75; H23 -2.12 -4.24 2.59; H24 -1.06 -3.33 3.67; C25 -2.79 -2.21 2.87; H26 -3.69 -2.63 2.40; H27 -3.05 -2.03 3.94; C28 -2.46 -0.91 2.17; H29 -3.36 -0.30 2.01; C30 -1.30 -0.10 2.63; H31 -1.59 0.95 2.80; C32 -0.43 -0.66 3.75; H33 -1.06 -1.20 4.48; H34 0.03 0.16 4.32; C35 0.68 -1.59 3.19; H36 1.64 -1.06 3.20; H37 0.82 -2.48 3.83; Rh(s) -0.13 1.45 -1.43; Rh(s) 0.42 -1.21 -1.48; Rh(s) 2.29 0.53 -0.48; Rh(s) -2.32 0.96 -0.05; Rh(s) -1.91 -1.66 0.20; Rh(s) 1.71 3.20 -0.55; Rh(s) 4.23 2.30 -0.10; Rh(s) -1.17 -4.25 0.01; H(l) -1.65 -6.24 2.36; C(l) -6.10 -2.26 2.83"}}, "notes": ["The two faces' tops are bound in unlike ways, so their difference includes a change of path.", "In RPBE the reactant lies above the free molecule at this structure, so barriers and rates from that state mean little there."], "doubts": ["Some of these results are doubtful; see the notes after them."], "notes_on_the_results": {"doubts": ["Rh(EtCp)(cod)* has a ring that lies on the surface, and holds its Rh by only one carbon, so it's well on the way to splitting.", "Rh(EtCp)(cod)* on the clean face has a ring that lies on the slab, and holds its Rh by only one carbon, so it's well on the way to splitting.", "In rev-vdW-DF2 1 of 5 starts of Rh(EtCp)(cod)* on the clean face didn't stay as they were. The lowest of those became Rh(cod)* + (EtCp)*, 1.08 eV below the given state, which may be short-lived."]}, "run_times": ["a search for a fragment's layers with the learned potential PET-MAD (280 atoms): 9,642 s on 16 vCPUs (AMD EPYC).", "anneals by molecular dynamics, and relaxations with a learned potential, and not DFT (152 atoms): 129 s on one shared H100.", "relaxations with a learned potential, and not DFT (152 atoms): 2 s on one shared H100.", "rev-vdW-DF2 relaxation of a slab in our DFT code, 4 runs (152 atoms): 391 to 1,142 s each on 16 vCPUs (AMD EPYC).", "rev-vdW-DF2 single point on a slab in our DFT code, with a search for lower electronic states, 4 runs (152 to 189 atoms): 90 to 1,671 s each on 16 vCPUs (AMD EPYC, Intel Xeon).", "a search for a fragment's poses with the learned potential PET-MAD (157 atoms): 3,440 s on 16 vCPUs (AMD EPYC).", "a search for a step's saddles with the learned potential PET-MAD, 2 runs (157 to 189 atoms): 1,781 to 3,465 s each on 16 vCPUs (AMD EPYC, Intel Xeon).", "a search for a fragment's poses among spectators with the learned potential PET-MAD (189 atoms): 3,659 s on 16 vCPUs (Intel Xeon).", "rev-vdW-DF2 search for a saddle and its ends in our DFT code, with the learned potential PET-MAD choosing the steps (189 atoms): 7,141 s on 16 vCPUs (Intel Xeon).", "r²SCAN+rVV10 single point on a slab in our DFT code, with a search for lower electronic states, 2 runs (152 to 189 atoms): 299 to 420 s each on 16 vCPUs (AMD EPYC).", "optB88-vdW single point on a slab in our DFT code, with a search for lower electronic states, 2 runs (152 to 189 atoms): 151 to 181 s each on 16 vCPUs (AMD EPYC).", "RPBE single point on a slab in our DFT code, with a search for lower electronic states, 2 runs (152 to 189 atoms): 104 to 133 s each on 16 vCPUs (AMD EPYC).", "rev-vdW-DF2 force constants of an adsorbate by finite differences in our DFT code, 7 runs (189 atoms): 1,731 to 4,502 s each on 16 vCPUs (AMD EPYC, Intel Xeon)."]}